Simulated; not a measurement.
{"formula": "In2GaSn3", "space_group": "Cmmm", "property": "plasma frequency and Fermi velocity", "method": {"name": "r²SCAN", "program": "The DFT code and BoltzTraP2 26.3.1", "known_error": "In our tests on 28 metals, its plasma frequencies missed the measured ones by 13% in the median and were mostly too high, most of all in the magnets Fe and FeSn, at 1.7 and 2.6 times the measured."}, "notes": ["BoltzTraP2 interpolated the bands from 4218 irreducible k-points. The sums over the Fermi surface are at 300 K, without spin–orbit coupling. The plasma frequency is Drude's, unscreened. All electrons are taken to have one mean free path λ, which isn't calculated. Correlations that make electrons heavier are left out.", "The remaining notes are on the crystal's structure and ground state.", "r²SCAN puts grey tin, the reference for Sn, about 0.1 eV per atom too far below white tin, the metal (against the real difference in Mehl et al., arXiv:2010.07168). So a metal's formation energy can be about 0.1 eV too high for each Sn atom, as our fit to measured intermetallics also finds, with a wide scatter. That changes its energy above the hull only where elemental Sn is a competing phase."], "structure": {"cell": {"a": 5.335, "b": 16.163, "c": 3.562}, "sites": [["In", "4i", 0, 0.3188, 0], ["Ga", "2a", 0, 0, 0], ["Sn", "2c", 0.5, 0, 0.5], ["Sn", "4j", 0, 0.1433, 0.5]], "relaxed_in": "r²SCAN", "starting_structure": "a calculated one from the Alexandria database"}, "values": {"plasma_frequency_eV": 8.71, "rms_fermi_velocity_1e5_m_per_s": 12.6, "resistivity_times_mean_free_path_1e-16_ohm_m2": 8.64, "lowest_plasma_frequency_eV": 7.58, "highest_plasma_frequency_eV": 9.5, "resistivity_times_mean_free_path_along_best_axis_1e-16_ohm_m2": 7.27, "resistivity_times_mean_free_path_along_worst_axis_1e-16_ohm_m2": 11.0}, "ground_state": {"method": "r²SCAN", "program": "dft", "energy_above_hull_meV_per_atom": 154, "magnetic_order": "none"}, "notes_on_the_results": {"notes": ["The plasma frequency is 9.50 eV along c, 8.94 along a and 7.58 along b, with a root mean square of 8.71. On their own k-mesh, these sums have 0.47 states per eV and atom at the Fermi level.", "The resistivity times λ is 7.27 × 10⁻¹⁶ Ω m² along c, 8.40 along a and 11.0 along b, with a harmonic mean of 8.64."]}, "run_times": {"this_property": ["r²SCAN single point with band energies (6 atoms, 288 k-points, bands at 85 k-points): 14 s on 4 vCPUs (AMD EPYC).", "r²SCAN single point with band energies, 9 runs (6 atoms, 288 k-points): from 7 s (bands at 320 k-points) to 23 s (bands at 2,109 k-points) on 16 vCPUs (AMD EPYC), summing to 2.1 min.", "BoltzTraP2, band interpolation and Boltzmann transport, 4 runs (6 atoms): from 21 s (7 bands, 85 irreducible k-points) to 47 s (8 bands, 1,519 irreducible k-points) on 4 vCPUs (Intel Xeon), summing to 2.1 min.", "BoltzTraP2, band interpolation and Boltzmann transport (6 atoms, 8 bands, 4,218 irreducible k-points): 80 s on 32 vCPUs (AMD EPYC).", "Together these used 86 vCPU-minutes."]}}